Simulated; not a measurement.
{"formula": "Sc3Zr13", "space_group": "Amm2", "property": "electric field gradients and quadrupole couplings", "method": {"name": "r²SCAN", "program": "dft", "known_error": "In our tests on 74 crystals, 83 quadrupole couplings of various elements lay typically 10% from the measured ones, and within 25% four times in five, though small ones can be far off."}, "notes": ["The gradients are for atoms at rest. Vzz is the tensor's principal value of largest size. A coupling is the size of eQVzz/h, for the isotope's tabulated quadrupole moment Q (Stone, IAEA, INDC(NDS)-0833, 2021). A site's number counts its element's sites in the structure's order."], "caution": "Some of these results are doubtful; see the notes after them.", "structure": {"cell": {"a": 9.071, "b": 9.117, "c": 9.081}, "sites": [["Sc", "2a", 0, 0, 0], ["Sc", "4c", 0.2516, 0, 0.2537], ["Zr", "2a", 0, 0, 0.5059], ["Zr", "2b", 0.5, 0, 0.0018], ["Zr", "2b", 0.5, 0, 0.5015], ["Zr", "4c", 0.2507, 0, 0.7528], ["Zr", "4d", 0, 0.2435, 0.7542], ["Zr", "4e", 0.5, 0.2495, 0.2524], ["Zr", "8f", 0.251, 0.2477, 0.5018]], "relaxed_in": "r²SCAN", "starting_structure": "a calculated one from the Alexandria database"}, "values": {"sites": {"Sc1": {"Vzz_1e21_V_per_m2": 0.37, "asymmetry": 0.88, "Vzz_axis": "along a", "isotope": "45Sc", "quadrupole_coupling_size_MHz": 1.97, "highest_NQR_line_MHz": 0.387}, "Sc2": {"Vzz_1e21_V_per_m2": 0.51, "asymmetry": 0.74, "Vzz_axis": "along its bonds to Sc and Zr", "isotope": "45Sc", "quadrupole_coupling_size_MHz": 2.71, "highest_NQR_line_MHz": 0.547}, "Zr1": {"Vzz_1e21_V_per_m2": 0.89, "asymmetry": 0.72, "isotope": "91Zr", "quadrupole_coupling_size_MHz": 3.78, "highest_NQR_line_MHz": 1.05}, "Zr2": {"Vzz_1e21_V_per_m2": 0.64, "asymmetry": 0.59, "isotope": "91Zr", "quadrupole_coupling_size_MHz": 2.72, "highest_NQR_line_MHz": 0.77}, "Zr3": {"Vzz_1e21_V_per_m2": -0.28, "asymmetry": 0.12, "isotope": "91Zr", "quadrupole_coupling_size_MHz": 1.19, "highest_NQR_line_MHz": 0.357}, "Zr4": {"Vzz_1e21_V_per_m2": -0.69, "asymmetry": 0.7, "isotope": "91Zr", "quadrupole_coupling_size_MHz": 2.93, "highest_NQR_line_MHz": 0.815}, "Zr5": {"Vzz_1e21_V_per_m2": -1.91, "asymmetry": 0.94, "isotope": "91Zr", "quadrupole_coupling_size_MHz": 8.13, "highest_NQR_line_MHz": 2.17}, "Zr6": {"Vzz_1e21_V_per_m2": -0.32, "asymmetry": 0.61, "isotope": "91Zr", "quadrupole_coupling_size_MHz": 1.36, "highest_NQR_line_MHz": 0.383}, "Zr7": {"Vzz_1e21_V_per_m2": 2.31, "asymmetry": 0.99, "isotope": "91Zr", "quadrupole_coupling_size_MHz": 9.83, "highest_NQR_line_MHz": 2.61}}}, "ground_state": {"method": "r²SCAN", "program": "dft", "energy_above_hull_meV_per_atom": 85, "magnetic_order": "none"}, "notes_on_the_results": {"notes": ["At Sc1, a coarser mesh of k-points changes the gradient by 7%.", "At Sc2, a coarser mesh of k-points changes the gradient by 6%.", "At Zr1, Zr2, Zr3, Zr4, Zr5, Zr6 and Zr7, a coarser mesh of k-points may change the gradient by up to a quarter, or by 0.04 × 10²¹ V/m² where it is small.", "Where the asymmetry is near 1, Vzz's sign and axis say little.", "The remaining notes are on the crystal's structure and ground state.", "Another structure of this formula, one from Alexandria in space group Amm2 too but with its atoms arranged differently, lies 64 meV per atom below the crystal."]}, "run_times": {"this_property": ["r²SCAN single point with electric field gradients, 2 runs (16 atoms): 20 s (256 k-points) and 45 s (500 k-points) on 16 vCPUs (Intel Xeon)."]}}